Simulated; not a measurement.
{"formula": "BaCrO4", "space_group": "Pnma", "property": "the gap in a hybrid that is tuned to an exact condition in this crystal", "method": {"name": "an optimally tuned hybrid, starting from the crystal as relaxed in r²SCAN", "program": "Our DFT code; Quantum ESPRESSO 7.5 and the patched development version 8.0dev_s227 for the tuning; Wannier90 4.0.3", "run_in": "an optimally tuned hybrid with spin–orbit coupling", "in_general": "It is a PBE-based variant of Wing et al.'s hybrid (arXiv:2012.03278). Exact exchange has a share 1/ε∞ at long range. At short range it is tuned until removing an electron from a valence Wannier function costs its level's depth. Elements beyond Ni bring spin–orbit coupling. On 16 simple solids' measured cells, ours missed measured gaps by 0.13 eV on average, 0.4 at worst, allowing for omitted zero-point motion. Quantum ESPRESSO gives the energies, Wannier90 the function, pydefect the images' term and our DFT code the bands. Our own scripts find the share and the function's level and spread, and take spin–orbit coupling and off-mesh edges from a simpler hybrid.", "caveats": ["With r²SCAN's permittivity in place of a hybrid's, this version's gaps lay 0.1 eV under the published method's on average in 16 solids, and 0.3 eV under at most."]}, "notes": ["The crystal as relaxed in r²SCAN was calculated, with no atom moved, in a hybrid based on PBE whose share of exact exchange changes smoothly with the distance between electrons, from one value to another, and is half-way at 1.3 Å. That distance, set by a range parameter of 0.2 per bohr, is held fixed. Quantum ESPRESSO and Wannier90 tuned the share, and our DFT code gave the bands.", "The share at short range was tuned on a Wannier function of the topmost isolated valence bands (12 per formula unit), the one whose mean level was highest in a first trial. Its centre is at O, and its spread is 1.13 Å²."], "structure": {"cell": {"a": 9.102, "b": 5.534, "c": 7.337}, "sites": [["Ba", "4c", 0.1836, 0.25, 0.1556], ["Cr", "4c", 0.058, 0.25, 0.6939], ["O", "4c", 0.1822, 0.25, 0.5334], ["O", "4c", 0.3907, 0.25, 0.8856], ["O", "8d", 0.0816, 0.0091, 0.8222]], "relaxed_in": "r²SCAN", "starting_structure": "a calculated one from the Materials Project"}, "values": {"band_gap_by_the_optimally_tuned_hybrid_in_eV": 5.15, "excess_of_the_least_direct_gap_over_the_band_gap_by_the_optimally_tuned_hybrid_in_eV": 0.02, "tuned_share_of_exact_exchange_at_short_range_in_%": 20.2, "spread_of_the_Wannier_function_that_it's_tuned_on_in_Å²": 1.13}, "notes_on_the_results": {"notes": ["At long range the share is 29.0%, the inverse of the electronic permittivity, which by perturbation theory in r²SCAN is 3.44, the mean of the principal values 3.43, 3.44 and 3.46.", "In exact theory, taking an electron out of the highest filled level costs just that level's depth. A solid's bands are too spread out to show whether a hybrid obeys this, so it is asked of the function. In a cell of 48 atoms, with 0.66 eV added for the hole's periodic images, taking the electron out cost 0.05 eV more than the depth at a share of 19%, and 0.50 eV less than the depth at a share of 32%. A straight line through those gives the tuned share, 20.2%. An error of a tenth in the images' term would move that by 1.6 points.", "Band gap in the tuned hybrid, with spin–orbit coupling: 5.15 eV, indirect, from the zone-boundary point k = (0.5, 0, 0.5) to Γ. The least direct gap is 5.17 eV, at Γ. Without the coupling the band gap is the same. The change that the coupling makes was found on a coarser k-mesh. Here k is in the reciprocal axes of the conventional cell."]}, "run_times": {"this_calculation": ["Our DFT code, r²SCAN DFPT permittivity and Born charges with their ground state (24 atoms, 24 k-points): 84 s on 16 vCPUs (AMD EPYC).", "pydefect, image-charge correction: 3 s on 4 vCPUs (AMD EPYC).", "Our DFT code, PBE-based global hybrid single point with band energies, 2 runs (24 atoms, bands at 6 k-points): 2.1 min (12 k-points) and 2.9 min (18 k-points) on 16 vCPUs (Intel Xeon).", "Our DFT code, range-separated hybrid single point, 2 runs (24 atoms): 33 s (12 k-points) and 59 s (18 k-points) on 16 vCPUs.", "Our DFT code, r²SCAN+SOC single point with band energies (24 atoms, 24 k-points, with a search for the band edges over many further k-points): 10 min on 16 vCPUs (AMD EPYC).", "Our DFT code, PBE-based global hybrid+SOC single point with band energies (24 atoms, 12 k-points, bands at 2 k-points): 2.6 min on 32 vCPUs (AMD EPYC)."]}}